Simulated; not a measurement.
{"formula": "Y3RhIrPtZn3", "space_group": "P-6", "property": "optical response and colour of a metal", "method": {"name": "r²SCAN", "program": "dft", "known_error": "In our tests on 21 metals, its reflectance near 633 nm missed the measured one by 4 percentage points in the median, but by 19 to 28 in copper, TiN and AuAl₂, and in an earlier test by 38 in VN."}, "notes": ["The spectrum is that of independent particles, without local fields or spin–orbit coupling. The free electrons' damping isn't calculated, but taken as 0.1 eV. The transitions between bands are smeared by 0.1 eV, and their lifetimes, which would smooth peaks and dips, are left out.", "A reflectance is a flat surface's at normal incidence, and the colour is that of its mirror reflection in daylight. They and ε are means over polarisations. The film is free-standing and has that mean ε, and the sunlight is AM1.5G. The sphere is far smaller than the wavelength, and a value for a range is a mean over photon energy. The dip is the lowest clear local minimum from 390 to 750 nm, and its place is only rough.", "The lowest plasmon is taken as the first energy at which ε₁ rises through zero with an ε₂ under 2, or under 5 if that zero is sharp. The strongest peak of energy loss can lie far higher. Over 8 eV ε₁ often grazes zero, so the plasmon can be many eV wide, and another zero could have counted. Its energy hasn't been tested against measurement."], "values": {"unscreened_plasma_energy_of_free_electrons_eV": 3.71, "least_unscreened_plasma_energy_over_polarisations_eV": 3.53, "polarisation_of_plasmon_and_onset": "along c", "lowest_plasmon_eV": 13.84, "interband_onset_eV": null, "reflectance_percent": {"450 nm": 51, "550 nm": 51, "633 nm": 56, "650 nm": 58}, "permittivity_at_633_nm": {"ε1": -4.4, "ε2": 16}, "dip_in_reflectance": {"wavelength_nm": 420, "reflectance_percent": 50}, "interband_ε2": {"0.5 eV": 82, "0.75 eV": 51, "1 eV": 31, "1.25 eV": 33, "1.5 eV": 32, "2 eV": 16, "3 eV": 15, "5 eV": 6.7}, "plasmonic_quality_−ε1/ε2_at_633_nm": 0.27, "colour_CIELAB": {"L*": 77, "a*": 2, "b*": 1, "C*": 3}, "sunlight_absorbed_by_an_opaque_piece_percent": 39, "daylight_through_a_10_nm_film_percent": 27, "width_of_hyperbolic_range_eV": 0.0, "absorption_of_a_small_sphere_in_water_um2_per_um3": {"400 to 700 nm": 17, "700 to 1350 nm": 4.8}, "mean_interband_ε2_from_800_to_2500_nm": 43}, "structure": {"cell": {"a": 7.154, "c": 3.872}, "sites": [["Y", "3j", 0.0063, 0.4076, 0], ["Rh", "1a", 0, 0, 0], ["Ir", "1d", "1/3", "2/3", 0.5], ["Pt", "1f", "2/3", "1/3", 0.5], ["Zn", "3k", 0.0039, 0.7571, 0.5]], "relaxed_in": "r²SCAN", "starting_structure": "a calculated one from the Open Quantum Materials Database"}, "ground_state": {"method": "r²SCAN", "program": "dft", "energy_above_hull_meV_per_atom": 6, "magnetic_order": "none"}, "notes_on_the_results": {"notes": ["The free electrons' plasma energy is 3.71 eV (3.5 across c and 4.1 along c). The plasmon is given for light polarised along c, where the crystal conducts best. That polarisation's ε₁ first rises through zero at 1.17 eV, but with an ε₂ of 27 that is too damped to count as a plasmon. The lowest zero that is sharp, or has little loss, is the plasmon at 13.84 eV.", "For light polarised along c, the ε₂ of the transitions between bands is already over 1 at 0.3 eV, the lowest energy that is looked at, so no onset is given. A clear window, in which it stays under 1 just above the plasmon, is looked for only where the plasmon lies under 5 eV.", "The absorption of a small sphere of it in water has no strong, clear peak between 0.5 and 5 eV, but rises to 69 μm² per μm³ by 5 eV. The sphere's plasmon needs ε₁ near −3.5 and a small ε₂.", "From 2.12 eV to 2.37 eV, ε₁ is negative for one polarisation and positive for another, and that is the widest of several such stretches. But to count as hyperbolic it has to be larger in size than ε₂ in both, and no such range is 0.05 eV wide. Within that stretch it comes nearest at 2.24 eV, where ε is −2.2 + 15i across c and 1.7 + 16i along c."]}, "run_times": {"this_property": ["r²SCAN single point with independent-particle optics (9 atoms, 396 k-points, 81 empty bands): 74 min on 4 vCPUs (AMD EPYC)."]}}